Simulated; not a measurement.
{"formula": "CH6N8O5", "space_group": "P2_1/m", "property": "band gap under pressure", "method": {"name": "r²SCAN+rVV10, from cells of slightly less and more volume with the shape and atoms relaxed, at 0 K", "program": "dft", "known_error": "In our tests of r²SCAN on nine mostly stiff crystals without moments, the gap's dE/d ln V was on average 1.0 eV from the measured one and its dE/dP 7 meV per GPa, though a soft crystal's error per GPa can be many times that."}, "notes": ["Its molecules, chains or layers are only weakly bound to one another, so the modulus, and any slope per GPa, is rough.", "The remaining notes are on the crystal's structure and ground state.", "In a crystal of molecules, the gap in r²SCAN+rVV10 was typically 35 to 45% narrower than by G₀W₀ in our tests."], "structure": {"cell": {"a": 7.184, "b": 5.739, "c": 9.818, "beta": 110.46}, "sites": [["C", "2e", 0.094, 0.25, 0.1512], ["H", "2e", 0.034, 0.25, 0.7571], ["H", "2e", 0.2034, 0.25, 0.3713], ["H", "2e", 0.2539, 0.25, 0.0203], ["H", "2e", 0.2512, 0.25, 0.7635], ["H", "2e", 0.3965, 0.25, 0.2086], ["H", "2e", 0.9446, 0.25, 0.2943], ["O", "2e", 0.1698, 0.25, 0.8242], ["O", "2e", 0.3687, 0.25, 0.6057], ["O", "2e", 0.6893, 0.25, 0.7138], ["O", "2e", 0.6927, 0.25, 0.3113], ["O", "2e", 0.8822, 0.25, 0.5377], ["N", "2e", 0.0792, 0.25, 0.2809], ["N", "2e", 0.2626, 0.25, 0.1267], ["N", "2e", 0.5387, 0.25, 0.4637], ["N", "2e", 0.5414, 0.25, 0.6042], ["N", "2e", 0.5977, 0.25, 0.0094], ["N", "2e", 0.7173, 0.25, 0.4437], ["N", "2e", 0.7613, 0.25, 0.0291], ["N", "2e", 0.9306, 0.25, 0.0241]], "relaxed_in": "r²SCAN+rVV10", "starting_structure": "a measured one from the Crystallography Open Database"}, "values": {"gap_slope_with_pressure_meV_per_GPa": -179, "gap_slope_with_log_volume_eV": 3.36, "least_direct_gap_slope_with_log_volume_eV": 3.37, "hydrostatic_bulk_modulus_GPa": 18.8}, "ground_state": {"method": "r²SCAN+rVV10", "program": "dft", "energy_above_hull_meV_per_atom": 498, "band_gap_eV": 3.54, "magnetic_order": "none"}, "notes_on_the_results": {"notes": ["With 2% less and more volume (steps of 0.02 in ln V), and the shape and atoms relaxed, the pressure changes by +0.40 and −0.35 GPa, which is a bulk modulus of 18.8 GPa. Each 1% of volume changes a by 0.22%, b by 0.63% and c by 0.15%, and the angles too.", "The r²SCAN+rVV10 gap changes by −68 meV when squeezed and by +66 meV when stretched, so dE/d ln V is 3.36 eV and dE/dP is −179.0 meV per GPa.", "The gap stays direct, so the least direct gap has nearly the same slope."]}, "run_times": {"this_property": ["r²SCAN+rVV10 relaxation in a fixed cell, 7 runs (40 atoms, 96 k-points): from 11 s (1 step) to 70 s (8 steps) on 16 vCPUs (Intel Xeon), summing to 4.7 min.", "r²SCAN+rVV10 single point with band energies, 3 runs (40 atoms, 24 k-points): from 7 s (bands at 35 k-points) to 16 s (bands at 64 k-points) on 16 vCPUs (Intel Xeon), summing to 37 s.", "Together these used 85 vCPU-minutes."]}}